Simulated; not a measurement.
{"material": "amorphous Nb₀.₉Ti₀.₁O₂.₄₅ on GaAs", "family": "amorphous insulators on silicon, germanium and other cubic channels", "design": {"channel": "GaAs", "host": "Nb", "guest": "Ti", "share": 0.1, "nitrogen": 0}, "what": "one periodic stack of amorphous Nb₀.₉Ti₀.₁O₂.₄₅ and GaAs(001), with two interfaces", "formula": "Ga48Nb34Ti4As40O105", "method": "A stack is periodic, with two abrupt interfaces on GaAs(001), and has no native oxide, interlayer, hydrogen or fixed charge. Both of the channel's faces end in Ga. The insulator has just enough extra anions to take the electrons of the faces' cut bonds. The insulator was melted and quenched between the faces by the learned potential PET-MAD, with every mass set to 25 u, under restraints that keep the channel whole, its back bonds free of anions, the anions apart and the film unpolarised. Then r²SCAN relaxed it for up to about eight steps at one k-point, with the channel's inner planes held, and lined up the two sides by the potentials at their atoms. The insulator's edges are medians over 6 cells of the glass alone, which PET-MAD quenched and r²SCAN relaxed. They are from PBE0 with 1/ε∞ of exact exchange, in one snapshot of PET-MAD's zero-point and 300 K vibrations. The channel's edges are HSE06's at r²SCAN's lattice, with the valence edge raised as spin–orbit coupling raises r²SCAN's. The code is our DFT code, but for the channel's lattice and spin–orbit shift and the glass's ε∞, which are VASP's.", "check_against_measurements": {"summary": "This method failed its check, against internal photoemission from one group on 12 channels and photoemission from seven groups on silicon. Between channels, a change in the insulator's conduction edge over the channel's valence edge was 0.68 eV off (root mean square), where 0.5 was allowed and predicting no change gives 0.70. A change of insulator was 0.69 eV off for electrons, against 0.64, and 0.87 for holes, against 0.92. Without silica, both were about twice as far off as predicting no change. Against internal photoemission, the conduction edges of insulators other than silica lay 0.5 eV too low on silicon, on average, and 0.5 eV too high on germanium. Barriers for holes were 0.7 eV too high on average, and Al₂O₃'s and HfO₂'s on silicon 0.9 to 2.3 eV too high. Nine of the alloy channels weren't compared, SiGe among them. The channel's gap, which the barrier for electrons subtracts, is unchecked, as are the density, the permittivity and the bonds.", "properties": {}}, "caveats": ["The potential feels no long-range field, and it sets where the ions near the interface end up, and so the interface's dipole. Melting eight pairs again in r²SCAN moved their mean barriers by up to 0.7 eV, and the standard errors leave that out.", "A stack has a gap if r²SCAN gives it over 0.3 eV at its one k-point. The others are averaged in, and the mean is unsound if they are the majority.", "By our own rule, a cell is partly crystallised if its cations' strongest Bragg peak is over half a perfect crystal's. Glassy ones have 0.15 to 0.4 of it, and some lie between.", "The hybrid's gaps of these glasses can miss those of real films by about 2 eV either way. Silica's is 9.9 eV against a measured 8.9 (Afanas'ev and Stesmans, 2000)."], "this_stack": {"electron_barrier_ev": 0.693, "hole_barrier_ev": 3.475, "r2scan_gap_at_one_k_point_ev": 1.33}, "mean_of_all_stacks": {"electron_barrier_ev": 0.501, "hole_barrier_ev": 3.669, "percent_with_a_gap": 100.0}, "partly_crystallised": false, "strongest_bragg_peak_of_the_cations": 0.213, "mean_atom_of_the_channel_faces": {"bonds_to_insulator_anions": 2.0, "bonds_to_insulator_cations": 0.125, "bonds_along_the_face": 0.0, "share_with_under_four_bonds": 0.0}, "largest_force_left_ev_angstrom": 0.091, "quench_ps": 14.1, "structure_from_learned_potential": {"lattice_angstrom": [[11.336, 0.0, 0.0], [0.0, 11.336, 0.0], [0.0, 0.0, 38.596]], "sites_fractional": [["Ga", 0.9867, 0.9693, 0.369], ["Ga", 0.232, 0.278, 0.3687], ["Ga", 0.9864, 0.5015, 0.3637], ["Ga", 0.2922, 0.7873, 0.3679], ["Ga", 0.4793, 0.0, 0.3638], ["Ga", 0.7943, 0.2637, 0.3692], ["Ga", 0.473, 0.4669, 0.3716], ["Ga", 0.7493, 0.8039, 0.3733], ["As", 0.1219, 0.3897, 0.3266], ["As", 0.3586, 0.1383, 0.3326], ["As", 0.1334, 0.873, 0.331], ["As", 0.3803, 0.6225, 0.3343], ["As", 0.6281, 0.3661, 0.3368], ["As", 0.8873, 0.1196, 0.3309], ["As", 0.6228, 0.8888, 0.3291], ["As", 0.8576, 0.6392, 0.3346], ["Ga", 0.0037, 0.2508, 0.2933], ["Ga", 0.2481, 0.003, 0.2941], ["Ga", 0.9981, 0.7476, 0.296], ["Ga", 0.2554, 0.5083, 0.2934], ["Ga", 0.5001, 0.2495, 0.2961], ["Ga", 0.7549, 0.0049, 0.2933], ["Ga", 0.5031, 0.7484, 0.295], ["Ga", 0.7484, 0.5022, 0.2968], ["As", 0.125, 0.125, 0.257], ["As", 0.375, 0.375, 0.257], ["As", 0.125, 0.625, 0.257], ["As", 0.375, 0.875, 0.257], ["As", 0.625, 0.125, 0.257], ["As", 0.875, 0.375, 0.257], ["As", 0.625, 0.625, 0.257], ["As", 0.875, 0.875, 0.257], ["Ga", 0.0, 0.0, 0.2203], ["Ga", 0.25, 0.25, 0.2203], ["Ga", 0.0, 0.5, 0.2203], ["Ga", 0.25, 0.75, 0.2203], ["Ga", 0.5, 0.0, 0.2203], ["Ga", 0.75, 0.25, 0.2203], ["Ga", 0.5, 0.5, 0.2203], ["Ga", 0.75, 0.75, 0.2203], ["As", 0.125, 0.375, 0.1836], ["As", 0.375, 0.125, 0.1836], ["As", 0.125, 0.875, 0.1836], ["As", 0.375, 0.625, 0.1836], ["As", 0.625, 0.375, 0.1836], ["As", 0.875, 0.125, 0.1836], ["As", 0.625, 0.875, 0.1836], ["As", 0.875, 0.625, 0.1836], ["Ga", 0.0, 0.25, 0.1469], ["Ga", 0.25, 0.0, 0.1469], ["Ga", 0.0, 0.75, 0.1469], ["Ga", 0.25, 0.5, 0.1469], ["Ga", 0.5, 0.25, 0.1469], ["Ga", 0.75, 0.0, 0.1469], ["Ga", 0.5, 0.75, 0.1469], ["Ga", 0.75, 0.5, 0.1469], ["As", 0.125, 0.125, 0.1101], ["As", 0.375, 0.375, 0.1101], ["As", 0.125, 0.625, 0.1101], ["As", 0.375, 0.875, 0.1101], ["As", 0.625, 0.125, 0.1101], ["As", 0.875, 0.375, 0.1101], ["As", 0.625, 0.625, 0.1101], ["As", 0.875, 0.875, 0.1101], ["Ga", 0.0055, 0.9975, 0.076], ["Ga", 0.2523, 0.2458, 0.0741], ["Ga", 0.9967, 0.5062, 0.0726], ["Ga", 0.2513, 0.7459, 0.075], ["Ga", 0.505, 0.0029, 0.0728], ["Ga", 0.7452, 0.2501, 0.0736], ["Ga", 0.5016, 0.5004, 0.0738], ["Ga", 0.7555, 0.7469, 0.0717], ["As", 0.1235, 0.3719, 0.0403], ["As", 0.3862, 0.1364, 0.0363], ["As", 0.1319, 0.8745, 0.0402], ["As", 0.3781, 0.6284, 0.0369], ["As", 0.6212, 0.3783, 0.0366], ["As", 0.8827, 0.1243, 0.0424], ["As", 0.6376, 0.882, 0.0363], ["As", 0.8831, 0.6319, 0.0314], ["Ga", 0.9706, 0.2764, 0.0061], ["Ga", 0.2753, 0.987, 0.0075], ["Ga", 0.0026, 0.7856, 0.9973], ["Ga", 0.2625, 0.481, 0.0064], ["Ga", 0.4824, 0.284, 0.9963], ["Ga", 0.7924, 0.9904, 0.0019], ["Ga", 0.4895, 0.7752, 0.0039], ["Ga", 0.7594, 0.485, 0.9998], ["O", 0.5498, 0.2401, 0.9555], ["Nb", 0.698, 0.4653, 0.7252], ["Ti", 0.341, 0.9681, 0.4923], ["O", 0.4047, 0.3936, 0.5536], ["O", 0.1947, 0.432, 0.7802], ["Nb", 0.4989, 0.2159, 0.9099], ["Nb", 0.408, 0.1547, 0.7874], ["Nb", 0.1075, 0.1108, 0.9372], ["O", 0.6044, 0.4459, 0.6864], ["O", 0.4904, 0.5091, 0.4173], ["O", 0.3661, 0.5274, 0.8413], ["O", 0.3984, 0.9964, 0.6108], ["O", 0.1158, 0.2991, 0.8324], ["O", 0.9992, 0.3047, 0.5324], ["O", 0.1963, 0.2426, 0.9384], ["Nb", 0.8343, 0.1788, 0.9343], ["O", 0.3471, 0.1683, 0.5619], ["Nb", 0.6611, 0.0173, 0.8632], ["Ti", 0.3598, 0.6278, 0.6588], ["O", 0.6543, 0.6086, 0.7447], ["O", 0.7204, 0.3486, 0.8285], ["O", 0.7168, 0.5566, 0.8903], ["Nb", 0.112, 0.8546, 0.4377], ["O", 0.3392, 0.8138, 0.9145], ["O", 0.2315, 0.2927, 0.5135], ["Nb", 0.9753, 0.1622, 0.5531], ["O", 0.1701, 0.0376, 0.9752], ["O", 0.3508, 0.951, 0.6799], ["O", 0.2447, 0.7287, 0.6621], ["Nb", 0.3494, 0.4726, 0.7944], ["O", 0.4772, 0.3472, 0.6262], ["O", 0.3576, 0.4638, 0.6828], ["Nb", 0.2597, 0.4159, 0.9327], ["O", 0.9333, 0.0255, 0.9271], ["O", 0.0378, 0.3286, 0.7343], ["Nb", 0.7621, 0.2272, 0.797], ["O", 0.1122, 0.7719, 0.96], ["O", 0.3609, 0.38, 0.9805], ["O", 0.6772, 0.0208, 0.4705], ["O", 0.5674, 0.2075, 0.5236], ["O", 0.5273, 0.1122, 0.8695], ["Nb", 0.4628, 0.35, 0.6739], ["Nb", 0.2777, 0.0257, 0.578], ["Ti", 0.3534, 0.4046, 0.5985], ["O", 0.1583, 0.9729, 0.9082], ["O", 0.8857, 0.8807, 0.9781], ["O", 0.4159, 0.0632, 0.9311], ["O", 0.536, 0.2456, 0.7117], ["O", 0.4374, 0.667, 0.7047], ["O", 0.2143, 0.3393, 0.6146], ["O", 0.9233, 0.2532, 0.7939], ["Nb", 0.4572, 0.9082, 0.934], ["O", 0.0368, 0.7132, 0.4558], ["O", 0.9019, 0.3804, 0.384], ["O", 0.5953, 0.3376, 0.8891], ["O", 0.0479, 0.1864, 0.6761], ["O", 0.3879, 0.772, 0.8417], ["O", 0.8403, 0.1899, 0.4114], ["O", 0.347, 0.3658, 0.3921], ["Nb", 0.4794, 0.6505, 0.749], ["O", 0.1826, 0.1035, 0.6185], ["O", 0.337, 0.6315, 0.7758], ["O", 0.3804, 0.0892, 0.7416], ["O", 0.0993, 0.5093, 0.4971], ["Nb", 0.0989, 0.2327, 0.6307], ["O", 0.3517, 0.5357, 0.9152], ["O", 0.9856, 0.4215, 0.4488], ["O", 0.377, 0.3049, 0.8066], ["O", 0.7625, 0.269, 0.4806], ["Ti", 0.4604, 0.8696, 0.8121], ["O", 0.7089, 0.3251, 0.753], ["O", 0.1998, 0.6856, 0.8836], ["O", 0.2748, 0.5838, 0.4506], ["O", 0.3689, 0.302, 0.9055], ["O", 0.8283, 0.1033, 0.5359], ["O", 0.8029, 0.2273, 0.6902], ["Nb", 0.9537, 0.3203, 0.6922], ["Nb", 0.7402, 0.4035, 0.877], ["O", 0.46, 0.8956, 0.4669], ["O", 0.9095, 0.4264, 0.8612], ["O", 0.5016, 0.7999, 0.7711], ["Nb", 0.1597, 0.8089, 0.9153], ["O", 0.7657, 0.1063, 0.7566], ["O", 0.2161, 0.875, 0.6014], ["O", 0.9848, 0.1912, 0.9653], ["O", 0.7523, 0.1062, 0.8307], ["O", 0.5543, 0.0548, 0.4046], ["O", 0.1791, 0.504, 0.9661], ["O", 0.5974, 0.9027, 0.833], ["O", 0.0246, 0.2085, 0.4673], ["Nb", 0.0984, 0.3453, 0.4913], ["O", 0.3724, 0.1188, 0.4916], ["O", 0.9672, 0.2065, 0.6002], ["O", 0.5881, 0.9188, 0.9074], ["O", 0.3271, 0.9383, 0.5383], ["O", 0.5412, 0.7566, 0.9586], ["O", 0.4261, 0.3682, 0.4795], ["O", 0.8488, 0.4623, 0.7091], ["Nb", 0.6879, 0.1664, 0.7193], ["O", 0.3656, 0.204, 0.6728], ["O", 0.9957, 0.7928, 0.8994], ["O", 0.7296, 0.1217, 0.9016], ["Nb", 0.0386, 0.3391, 0.8721], ["O", 0.0084, 0.3899, 0.6541], ["O", 0.3835, 0.0146, 0.8122], ["Nb", 0.4004, 0.2634, 0.5219], ["O", 0.198, 0.1774, 0.7761], ["Nb", 0.6413, 0.6499, 0.9285], ["O", 0.058, 0.9824, 0.413], ["O", 0.9984, 0.2061, 0.8975], ["Nb", 0.3271, 0.8622, 0.6362], ["O", 0.6004, 0.0374, 0.6993], ["Nb", 0.7061, 0.1511, 0.5023], ["Nb", 0.3601, 0.4425, 0.4414], ["O", 0.8071, 0.3369, 0.9184], ["Nb", 0.871, 0.8739, 0.9169], ["O", 0.2096, 0.7759, 0.4094], ["Nb", 0.5837, 0.9402, 0.437], ["O", 0.1978, 0.9224, 0.4733], ["O", 0.1053, 0.0696, 0.5527], ["O", 0.5653, 0.1682, 0.7868], ["O", 0.483, 0.4762, 0.7645], ["O", 0.8557, 0.3665, 0.9883], ["Nb", 0.1044, 0.5595, 0.447], ["O", 0.0805, 0.5544, 0.3995], ["O", 0.664, 0.5414, 0.9633], ["O", 0.4435, 0.747, 0.6354], ["O", 0.8869, 0.8618, 0.3871], ["O", 0.393, 0.8975, 0.9856], ["O", 0.4059, 0.8805, 0.3863], ["Nb", 0.3643, 0.6487, 0.8752], ["O", 0.7952, 0.911, 0.8773], ["O", 0.5183, 0.6684, 0.8942], ["Nb", 0.9786, 0.27, 0.4234], ["O", 0.2012, 0.3753, 0.4481], ["O", 0.6622, 0.819, 0.4154], ["O", 0.1369, 0.4335, 0.899], ["O", 0.3425, 0.5464, 0.6165], ["O", 0.1052, 0.2277, 0.3954], ["Nb", 0.0967, 0.293, 0.7804], ["O", 0.7532, 0.1076, 0.9705], ["O", 0.7688, 0.7491, 0.9332], ["Nb", 0.4331, 0.0787, 0.697]]}, "structure_after_r2scan": {"lattice_angstrom": [[11.336, 0.0, 0.0], [0.0, 11.336, 0.0], [0.0, 0.0, 38.596]], "sites_fractional": [["Ga", 0.9847, 0.9716, 0.3667], ["Ga", 0.2308, 0.2774, 0.3673], ["Ga", 0.9838, 0.4981, 0.3622], ["Ga", 0.2834, 0.7851, 0.3637], ["Ga", 0.4781, 0.9946, 0.3627], ["Ga", 0.7887, 0.262, 0.3669], ["Ga", 0.47, 0.4673, 0.3689], ["Ga", 0.7504, 0.7968, 0.3707], ["As", 0.1206, 0.389, 0.3255], ["As", 0.3587, 0.137, 0.3326], ["As", 0.129, 0.8753, 0.3285], ["As", 0.3772, 0.621, 0.3324], ["As", 0.6251, 0.3661, 0.3354], ["As", 0.8841, 0.1197, 0.3294], ["As", 0.6221, 0.8867, 0.3281], ["As", 0.8555, 0.6353, 0.3334], ["Ga", 0.0026, 0.2498, 0.2928], ["Ga", 0.2492, 0.0037, 0.2935], ["Ga", 0.996, 0.7464, 0.2953], ["Ga", 0.2545, 0.5067, 0.2925], ["Ga", 0.4984, 0.248, 0.2955], ["Ga", 0.7534, 0.0035, 0.2927], ["Ga", 0.5016, 0.7476, 0.2945], ["Ga", 0.7467, 0.4996, 0.2958], ["As", 0.125, 0.125, 0.257], ["As", 0.375, 0.375, 0.257], ["As", 0.125, 0.625, 0.257], ["As", 0.375, 0.875, 0.257], ["As", 0.625, 0.125, 0.257], ["As", 0.875, 0.375, 0.257], ["As", 0.625, 0.625, 0.257], ["As", 0.875, 0.875, 0.257], ["Ga", 0.0, 0.0, 0.2203], ["Ga", 0.25, 0.25, 0.2203], ["Ga", 0.0, 0.5, 0.2203], ["Ga", 0.25, 0.75, 0.2203], ["Ga", 0.5, 0.0, 0.2203], ["Ga", 0.75, 0.25, 0.2203], ["Ga", 0.5, 0.5, 0.2203], ["Ga", 0.75, 0.75, 0.2203], ["As", 0.125, 0.375, 0.1836], ["As", 0.375, 0.125, 0.1836], ["As", 0.125, 0.875, 0.1836], ["As", 0.375, 0.625, 0.1836], ["As", 0.625, 0.375, 0.1836], ["As", 0.875, 0.125, 0.1836], ["As", 0.625, 0.875, 0.1836], ["As", 0.875, 0.625, 0.1836], ["Ga", 0.0, 0.25, 0.1469], ["Ga", 0.25, 0.0, 0.1469], ["Ga", 0.0, 0.75, 0.1469], ["Ga", 0.25, 0.5, 0.1469], ["Ga", 0.5, 0.25, 0.1469], ["Ga", 0.75, 0.0, 0.1469], ["Ga", 0.5, 0.75, 0.1469], ["Ga", 0.75, 0.5, 0.1469], ["As", 0.125, 0.125, 0.1101], ["As", 0.375, 0.375, 0.1101], ["As", 0.125, 0.625, 0.1101], ["As", 0.375, 0.875, 0.1101], ["As", 0.625, 0.125, 0.1101], ["As", 0.875, 0.375, 0.1101], ["As", 0.625, 0.625, 0.1101], ["As", 0.875, 0.875, 0.1101], ["Ga", 0.005, 0.9978, 0.0759], ["Ga", 0.2509, 0.2466, 0.074], ["Ga", 0.9965, 0.5054, 0.0723], ["Ga", 0.2505, 0.7459, 0.0745], ["Ga", 0.5045, 0.0024, 0.0726], ["Ga", 0.7436, 0.2505, 0.0737], ["Ga", 0.5009, 0.5007, 0.0733], ["Ga", 0.755, 0.7451, 0.0713], ["As", 0.1194, 0.3692, 0.0387], ["As", 0.3839, 0.1357, 0.0356], ["As", 0.1282, 0.8735, 0.0391], ["As", 0.3738, 0.6252, 0.0355], ["As", 0.6182, 0.375, 0.0352], ["As", 0.878, 0.1214, 0.0419], ["As", 0.635, 0.8793, 0.0353], ["As", 0.879, 0.6245, 0.0293], ["Ga", 0.9648, 0.2715, 0.0054], ["Ga", 0.2721, 0.9867, 0.0069], ["Ga", 0.9987, 0.7801, 0.9967], ["Ga", 0.2579, 0.478, 0.0043], ["Ga", 0.4767, 0.281, 0.9948], ["Ga", 0.7878, 0.9875, 0.0011], ["Ga", 0.4864, 0.7716, 0.0032], ["Ga", 0.7562, 0.4732, 0.9963], ["O", 0.5445, 0.2336, 0.9539], ["Nb", 0.6922, 0.4631, 0.7238], ["Ti", 0.347, 0.9646, 0.4887], ["O", 0.4046, 0.3869, 0.5521], ["O", 0.1803, 0.4287, 0.7815], ["Nb", 0.4921, 0.2126, 0.9086], ["Nb", 0.3998, 0.1521, 0.7866], ["Nb", 0.1004, 0.105, 0.9357], ["O", 0.5946, 0.442, 0.6858], ["O", 0.4897, 0.5093, 0.4144], ["O", 0.3575, 0.5325, 0.839], ["O", 0.3973, 0.9906, 0.6069], ["O", 0.0974, 0.2821, 0.8314], ["O", 0.0047, 0.2985, 0.5299], ["O", 0.1846, 0.2417, 0.9336], ["Nb", 0.8298, 0.1841, 0.9351], ["O", 0.3443, 0.1621, 0.5574], ["Nb", 0.6607, 0.0135, 0.8644], ["Ti", 0.3607, 0.6303, 0.6565], ["O", 0.6466, 0.6065, 0.7424], ["O", 0.7121, 0.343, 0.8253], ["O", 0.7031, 0.555, 0.8872], ["Nb", 0.1085, 0.8546, 0.4351], ["O", 0.3334, 0.8115, 0.9126], ["O", 0.2344, 0.2898, 0.5081], ["Nb", 0.9781, 0.1613, 0.553], ["O", 0.1741, 0.0355, 0.972], ["O", 0.3378, 0.9568, 0.6767], ["O", 0.2413, 0.725, 0.6579], ["Nb", 0.3378, 0.4743, 0.7937], ["O", 0.4755, 0.3412, 0.6257], ["O", 0.3473, 0.4653, 0.6802], ["Nb", 0.2514, 0.4112, 0.9307], ["O", 0.928, 0.0249, 0.9257], ["O", 0.0326, 0.328, 0.7328], ["Nb", 0.7493, 0.2202, 0.7953], ["O", 0.1099, 0.7695, 0.9596], ["O", 0.3554, 0.3764, 0.9777], ["O", 0.6887, 0.0228, 0.4695], ["O", 0.5699, 0.2121, 0.5192], ["O", 0.523, 0.1049, 0.8696], ["Nb", 0.4518, 0.3497, 0.673], ["Nb", 0.2764, 0.0228, 0.5738], ["Ti", 0.3565, 0.4042, 0.5972], ["O", 0.1473, 0.9684, 0.9053], ["O", 0.8811, 0.8765, 0.9764], ["O", 0.401, 0.0603, 0.9279], ["O", 0.5233, 0.2416, 0.7099], ["O", 0.4354, 0.6666, 0.7026], ["O", 0.2169, 0.3407, 0.6129], ["O", 0.9098, 0.2436, 0.7894], ["Nb", 0.4481, 0.9088, 0.9341], ["O", 0.0371, 0.713, 0.4539], ["O", 0.8977, 0.3763, 0.3814], ["O", 0.5866, 0.3311, 0.8852], ["O", 0.0443, 0.183, 0.6748], ["O", 0.3762, 0.7717, 0.8395], ["O", 0.8353, 0.185, 0.4084], ["O", 0.3457, 0.3691, 0.3895], ["Nb", 0.4713, 0.649, 0.7478], ["O", 0.185, 0.1035, 0.6157], ["O", 0.3213, 0.6253, 0.7704], ["O", 0.3781, 0.081, 0.7411], ["O", 0.0934, 0.505, 0.4937], ["Nb", 0.1055, 0.2311, 0.6309], ["O", 0.3437, 0.5327, 0.9124], ["O", 0.9869, 0.4145, 0.4455], ["O", 0.3684, 0.3058, 0.8028], ["O", 0.7749, 0.2653, 0.4785], ["Ti", 0.4553, 0.8693, 0.8123], ["O", 0.6987, 0.3185, 0.7497], ["O", 0.1899, 0.6862, 0.882], ["O", 0.274, 0.5873, 0.4473], ["O", 0.3636, 0.3006, 0.9034], ["O", 0.8303, 0.1068, 0.5358], ["O", 0.7986, 0.2246, 0.6874], ["Nb", 0.9505, 0.3185, 0.691], ["Nb", 0.7298, 0.4028, 0.8748], ["O", 0.4687, 0.8909, 0.4648], ["O", 0.8994, 0.4218, 0.8579], ["O", 0.4931, 0.7954, 0.771], ["Nb", 0.1537, 0.8062, 0.9147], ["O", 0.7487, 0.0981, 0.7526], ["O", 0.2131, 0.8719, 0.5985], ["O", 0.982, 0.1809, 0.9654], ["O", 0.7432, 0.0977, 0.8285], ["O", 0.5544, 0.0454, 0.4038], ["O", 0.1727, 0.5008, 0.9638], ["O", 0.591, 0.8993, 0.8341], ["O", 0.0283, 0.203, 0.464], ["Nb", 0.0968, 0.3395, 0.4874], ["O", 0.3786, 0.1158, 0.4883], ["O", 0.9752, 0.2096, 0.5997], ["O", 0.586, 0.9217, 0.9106], ["O", 0.3266, 0.9342, 0.5347], ["O", 0.5297, 0.7455, 0.9574], ["O", 0.4271, 0.3695, 0.4772], ["O", 0.8407, 0.4592, 0.706], ["Nb", 0.6804, 0.1639, 0.7155], ["O", 0.3481, 0.2074, 0.6724], ["O", 0.9866, 0.7887, 0.9007], ["O", 0.7316, 0.1241, 0.9], ["Nb", 0.0274, 0.3362, 0.8711], ["O", 0.0119, 0.389, 0.6539], ["O", 0.3763, 0.0139, 0.8119], ["Nb", 0.4026, 0.2639, 0.5179], ["O", 0.1931, 0.1779, 0.7732], ["Nb", 0.6317, 0.646, 0.9278], ["O", 0.0498, 0.9829, 0.4114], ["O", 0.9831, 0.2088, 0.8981], ["Nb", 0.322, 0.8642, 0.6337], ["O", 0.5881, 0.0408, 0.6929], ["Nb", 0.7128, 0.1522, 0.5012], ["Nb", 0.3601, 0.4459, 0.439], ["O", 0.7954, 0.3393, 0.9158], ["Nb", 0.8652, 0.8708, 0.9189], ["O", 0.1973, 0.7759, 0.4047], ["Nb", 0.5956, 0.9381, 0.4367], ["O", 0.2069, 0.923, 0.4679], ["O", 0.1046, 0.0639, 0.5509], ["O", 0.5569, 0.1672, 0.7863], ["O", 0.4769, 0.479, 0.7648], ["O", 0.848, 0.3501, 0.9822], ["Nb", 0.104, 0.5592, 0.4451], ["O", 0.0762, 0.5541, 0.3977], ["O", 0.6589, 0.5305, 0.9602], ["O", 0.4422, 0.7521, 0.6337], ["O", 0.8904, 0.8547, 0.3817], ["O", 0.393, 0.8985, 0.9846], ["O", 0.3982, 0.8748, 0.3817], ["Nb", 0.3566, 0.6511, 0.8752], ["O", 0.7881, 0.9056, 0.8786], ["O", 0.5113, 0.6713, 0.8919], ["Nb", 0.9739, 0.2642, 0.4205], ["O", 0.2039, 0.3763, 0.4444], ["O", 0.6689, 0.8172, 0.4138], ["O", 0.1329, 0.432, 0.895], ["O", 0.3524, 0.5484, 0.6136], ["O", 0.0995, 0.2247, 0.3919], ["Nb", 0.0867, 0.288, 0.7797], ["O", 0.7473, 0.1006, 0.9685], ["O", 0.7607, 0.7413, 0.9323], ["Nb", 0.4223, 0.0812, 0.6955]]}, "definitions": "The barrier for holes is the channel's valence edge less the insulator's, and that for electrons is the insulator's conduction edge less the channel's. By our own rule, the glass's valence edge passes over one filled level for every 20 anions, which in oxides usually puts it 0.2 to 0.7 eV under the highest, and with nitrogen can put it further. Its conduction edge passes over up to as many empty levels that are spread over fewer than ten atoms.", "run_times": ["r²SCAN and HSE06 on the channel's crystal in our DFT code (8 atoms): 46 s on 16 vCPUs (Intel Xeon).", "melt, quench and vibrations of the glass with PET-MAD, 6 runs (100 atoms): 1,045 to 1,788 s each on 4 vCPUs (Intel Xeon).", "r²SCAN relaxation of the glass in our DFT code, 6 runs (100 atoms): 202 to 709 s each on 16 vCPUs (AMD EPYC, Intel Xeon).", "levels of the glass in our DFT code, once with HSE06 and twice with dielectric-dependent PBE0, 6 runs (100 atoms): 362 to 829 s each on 16 vCPUs (AMD EPYC, Intel Xeon).", "melt and quench of the insulator on the channel with PET-MAD, 10 runs (231 atoms): 1,111 to 4,476 s each on 16 vCPUs (AMD EPYC).", "r²SCAN relaxation of the stack in our DFT code, 10 runs (231 atoms): 419 to 980 s each on 16 vCPUs (AMD EPYC, Intel Xeon)."]}